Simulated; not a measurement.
{"formula": "Cd2SnGeP4", "space_group": "I-4", "property": "point defect", "of": {"defect": "Li on Cd's site", "site": ["Cd", "2c", 0, 0.5, 0.25]}, "method": {"name": "HSE06 supercell at one k-point, with the atoms held where r²SCAN left them after a search in PBEsol, and corrected for its size", "program": "VASP 6.6.1, with our DFT code for the band gap and the permittivities, and pydefect 0.10.1 for the correction", "known_error": "Only two deep acceptors' levels were checked, which were 0.06 and 0.13 eV deeper than measured."}, "notes": ["Only the nearest neighbours are listed, so longer bonds may be left out.", "A shallow level's depth isn't the hybrid's own, since the model takes its mass and permittivity from the study in r²SCAN."], "caution": "Some of these results are doubtful; see the notes after them.", "values": {"host_band_gap_eV": 1.4, "stable_charges": [0, -1], "transition_levels": [{"charges": "0/-1", "above_valence_band_eV": 0.03, "below_conduction_band_eV": 1.37, "kind": "shallow acceptor"}]}, "structure": {"cell": {"a": 5.845, "c": 11.227}, "sites": [["Cd", "2a", 0, 0, 0], ["Cd", "2c", 0, 0.5, 0.25], ["Sn", "2b", 0, 0, 0.5], ["Ge", "2d", 0, 0.5, 0.75], ["P", "8g", 0.2293, 0.2649, 0.6309]], "relaxed_in": "r²SCAN", "starting_structure": "a calculated one from the Open Quantum Materials Database"}, "ground_state": {"method": "r²SCAN", "program": "our DFT code", "energy_above_hull_meV_per_atom": 4, "magnetic_order": "none"}, "notes_on_the_results": {"notes": ["Charges from +1 to −1 were calculated, in a supercell of 48 atoms whose images lie 10.8 Å apart. There, at one mean-value k-point, away from Γ, VASP relaxed ten defect structures with PBEsol, and then, with r²SCAN, the best at each charge that the defect held. A relaxation stops, often at its first step in the second functional, once it is predicted to gain under 4 meV more in the first or 8 meV in the second, and that gain is counted. One that runs out of steps may have up to 50 meV left. The size correction (after Kumagai and Oba) uses a static permittivity of 13.4. Of two sites it is on the one that is lowest at a charge of −1, by 0.04 eV in PBEsol. Its other charges were started only there, and on another site its levels may differ.", "VASP then ran HSE06 on two of the defect's structures and on the perfect cell, with the atoms held. Those are the states that were stable in r²SCAN or might become so, and the hybrid hasn't tested any other charge. The valence-band top is the perfect cell's highest level, moved by r²SCAN's step from its k-point to the true top, and the gap of 1.4 eV is HSE06's by our DFT code. These values leave out spin–orbit coupling, which hardly changes the ground state's gap.", "As the Fermi level rises through the gap, the defect's charge goes from 0 to −1. (0/−1) is shallow: no deeper state of its hole was found, and a hydrogen-like model with a calculated band mass of 0.39 free-electron masses binds it by roughly 0.029 eV. No positive state was found to be stable in the gap.", "Counting from the valence-band top, the study from r²SCAN's energies, in the same gap, has (0/−1) shallow, about 0.029 eV from the valence-band top by a hydrogen-like model.", "At a charge of −1, it has 4 P at 2.49 Å, where Cd had 4 P at 2.59 Å.", "In HSE06 some of the charge is in a band at a charge of 0, so that state is left out.", "These further numbers aren't settled. A state at a charge of 0 isn't counted, since some of the charge is in a band. If it is counted, then by HSE06's own states, at 0 and −1, (0/−1) lies 0.00 eV above the valence-band top. The energy of so spread a hole depends on the cell. At its one k-point, the perfect crystal's highest filled level lies 0.29 eV below the valence-band top, and the hole gains up to 0.11 eV by exchange with itself.", "The remaining notes are on the crystal's structure and ground state.", "At its size, the gap in r²SCAN is typically 20 to 40% too narrow, by our tests, and can be under half the real one."]}, "run_times": {"this_property": ["Our DFT code, r²SCAN single point (8 atoms, 4×4×4 k-mesh): 6 s on 4 vCPUs (Intel Xeon 6975P-C).", "Our DFT code, HSE06 single point with band energies (8 atoms, 75 k-points, bands at 3 k-points): 63 s on 16 vCPUs (AMD EPYC).", "Our DFT code, r²SCAN single point with band energies (8 atoms, 5×5×5 k-mesh, bands at 4 k-points): 11 s on 4 vCPUs (AMD EPYC).", "Our DFT code, r²SCAN DFPT Γ-point phonons, permittivity and Born charges with their ground state (8 atoms, 128 k-points, further k-points of its own for the field's response): 97 s on 16 vCPUs (AMD EPYC).", "pydefect, finite-size charge corrections, 10 runs: 2 s each on 4 vCPUs, summing to 20 s.", "Its runs, timed or not, include those on the perfect crystal, and the semilocal search for the defect's structures."]}}